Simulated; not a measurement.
{"molecule": "Pt(CO)3(PMe3)", "what": "How tricarbonyl(trimethylphosphine)platinum ionises, takes up an electron and breaks into ions, in the gas", "formula": "C6H9O3PPt", "ligands": {"CO": "carbonyl", "PMe3": "trimethylphosphine"}, "about": "Each species is calculated as one molecule in vacuum, in its lowest form found. Molecules are chosen to fill series, and some have never been made.", "series": ["The ions of M(CO)3(PMe3), in the gas", "The ions of Pt(CO)3L (L neutral), in the gas", "The ions of Pt(CO)ₙ(PMe3), in the gas", "Ions by the loss of CO from M(CO)3(PMe3), in the gas", "Ions by the loss of CO from Pt(CO)3L (L neutral), in the gas", "Ions by the loss of PMe3 from M(CO)3(PMe3), in the gas", "Ions by the loss of L from Pt(CO)3L (L neutral), in the gas", "Ions by the loss of PMe3 from Pt(CO)ₙ(PMe3), in the gas"], "method": {"program": "PySCF 2.15.1, with density fitting. Our own code converges most of its orbitals, by direct minimisation, moves the atoms, and does some of its sums in a faster order.", "structures": "Relaxed in ωB97X-D3(BJ) and def2-TZVP (def2-SVP on C and H past 12 atoms), with core potentials beyond Kr, and with diffuse s and p functions for an anion. Differences of its forces gave the harmonic vibrations. Hirshfeld's charges and spins rest on spherical, spin-restricted Hartree–Fock atoms in their ground configurations, with fractional fillings.", "search": "A neutral's shapes, conformers and spins were searched with the learned potential OrbMol-v2, and then with DFT. Each ion was relaxed in its likely spins, first in def2-SVP, from the neutral's structure, from forms that the potential proposed and, with up to 8 atoms, from stretched and bent ones. It's the lowest form that any start reached, even if its bonds changed. Other isomers weren't searched for, and may lie lower. For Pt(CO)3(PMe3)⁻, a low form with other bonds that the search had passed over was then tried in ωB97M-V. Whatever its spin, such a further form is given only if, with the shared terms, it's over 0.05 eV below the first in ωB97M-V, and below it in another functional too.", "energies": "Differences of single points on those structures, with all electrons and scalar relativity (X2C), in x2c-TZVPPall with diffuse s, p and d functions (on H, x2c-TZVPall with a diffuse s). Each electronic state is the lowest found in ωB97X-D3(BJ), and the other methods start from it. Open shells are unrestricted, and so is a singlet where that was found to lower it. The main method is ωB97M-V, whose VV10 term is added after convergence, and B2GP-PLYP is a double hybrid. Each species has the spin that is lowest in ωB97M-V, unless all three other functionals put another lower. PBE0, and r²SCAN more so, tend to spread a hole or an extra electron too widely, which makes such ions too stable. An anion counts only if it holds its electron, in ωB97M-V and at its own structure, since the energy of one that doesn't depends on the basis.", "shared_terms": "Every method's value includes the same spin–orbit shift, from two-component X2C with Boettger's screening, in a split-valence basis, with 30% exact and 70% non-collinear Slater exchange, whose spin part is scaled where a transition metal's spin would otherwise change. In tests that scaling itself lowered a state by up to 0.14 eV (2% of an ionisation energy), and which states had it isn't recorded. The shift can also miss much of a degenerate level's lowering, which matters most in small radicals of heavy metals. Adiabatic values and thresholds are for 0 K, with the same unscaled zero-point energies. Vertical ones have none. An affinity is positive where the anion lies below the neutral.", "neutrals_whose_search_was_refined_in_PBE0-D3(BJ)_in_dft": ["Pt(CO)3(PMe3)", "Pt(CO)2(PMe3)", "CO", "Pt(CO)3", "PMe3"]}, "checks_against_measurements": ["On 24 measured vertical ionisation energies of transition metals' compounds (d⁰ and d¹⁰ halides and oxides, metallocenes and two carbonyls), ωB97M-V is off by a mean of 0.22 eV (2.3%), which passes the limit of 5% that was set beforehand, as do its trends. It had no case like this one, so this counts as unchecked.", "On 23 measured adiabatic ionisation energies of transition metals' compounds (small oxides, carbonyls, Cp compounds and three monofluorides), ωB97M-V is off by a mean of 0.22 eV (2.9%), which passes the limit of 5% that was set beforehand, as do its trends. It had no case like this one, so this counts as unchecked.", "On 36 measured adiabatic electron affinities of transition metals' compounds (mostly oxides and carbonyls, with only two halides), ωB97M-V is off by a mean of 0.20 eV (9.8%), which passes the limit of 12% that was set beforehand, as do its trends. It had no case like this one, so this counts as unchecked.", "On 14 measured vertical detachment energies (two thirds of them of metal halides' closed-shell anions), ωB97M-V is off by a mean of 0.13 eV (2.7%), but that is too few to judge. It gave no value for 1 more. Its mean signed error is -2.0%, and its largest is 0.22 eV. Its differences between related molecules are 17% off, and 5 of the 5 that are clearly not zero have the right sign. The other methods' mean errors are PBE0-D3(BJ) 11.1% on 14, r²SCAN-D4 15.0% on 14, B2GP-PLYP-D3(BJ) 5.4% on 14, CCSD(T) 1.2% on 14.", "On 16 measured thresholds of dissociative ionisation (of halomethanes, three hydrides and three carbonyls), ωB97M-V is off by a mean of 0.25 eV (2.1%), which passes the limit of 3% that was set beforehand, as do its trends. It had no case like this one, so this counts as unchecked.", "Vertical affinities and the other thresholds have no check of their own."], "check_of_the_search": "120 of these molecules, of up to 25 atoms, were drawn at random and calculated again from other starts, with twice the search. Of 63 main-group ones, 59 kept their ionisation energies and adiabatic affinity within 0.05 eV (about 0.5% of an ionisation energy), and in 1 a value changed by over 0.2 eV or only one search found the ion. Of 57 with a transition metal, 54 kept their ionisation energies and adiabatic affinity within 0.05 eV (about 0.5% of an ionisation energy), and in none a value changed by over 0.2 eV or only one search found the ion.", "check_in_a_second_code": "Psi4 1.11 repeated ωB97M-V's single points for 56 small molecules drawn at random, from its own first guess and with no search for the electronic state. Of 99 adiabatic ionisation energies and affinities, 88 agree within 0.02 eV (about 0.2% of an ionisation energy, or 1% of an affinity), and 9 differ by over 0.1 eV. In 8 of those Psi4's total energies are the higher, as they would be if it stopped in a higher state. The median difference is 0.3 meV. ", "doubts": ["Some of these results are doubtful; see the notes after them."], "ionisation": {"vertical_ionisation_energy": {"eV": {"ωB97M-V": 7.7, "PBE0-D3(BJ)": 7.7, "r²SCAN-D4": 7.69, "B2GP-PLYP-D3(BJ)": 7.81}, "agreement": "They agree on its sign, and span 0.12 eV (2% of ωB97M-V's).", "of_which_eV": {"spin–orbit": -0.01}}, "adiabatic_ionisation_energy": {"eV": {"ωB97M-V": 7.09, "PBE0-D3(BJ)": 7.08, "r²SCAN-D4": 7.16, "B2GP-PLYP-D3(BJ)": 7.27}, "agreement": "They agree on its sign, and span 0.19 eV (3% of ωB97M-V's).", "of_which_eV": {"zero-point": 0.02, "spin–orbit": 0.03}}, "the_ion's_relaxation_from_the_neutral's_structure_in_ωB97M-V_eV": -0.66, "the_orbital_that_is_emptied_in_ωB97M-V": {"percent_on": {"Pt 5d": 30, "P 3p": 24, "C 2p": 18, "O 2p": 10, "P 3s": 6, "C 2s": 4, "beyond the free atoms' filled and partly filled shells": 5}, "rms_radius_Å": 2.1, "without_that_electron_it_is_a": "doublet"}}, "attachment": {"adiabatic_electron_affinity": {"the_ion_is": "loosely held pieces", "eV": {"ωB97M-V": 0.28, "PBE0-D3(BJ)": 0.48, "r²SCAN-D4": 0.64, "B2GP-PLYP-D3(BJ)": 0.25}, "agreement": "They agree on its sign, and span 0.39 eV (139% of ωB97M-V's).", "of_which_eV": {"zero-point": 0.06, "spin–orbit": 0.01}}, "anion's_vertical_detachment_energy": {"the_ion_is": "loosely held pieces", "eV": {"ωB97M-V": 1.45, "PBE0-D3(BJ)": 1.67, "r²SCAN-D4": 1.77, "B2GP-PLYP-D3(BJ)": 1.54}, "agreement": "They agree on its sign, and span 0.32 eV (22% of ωB97M-V's).", "of_which_eV": {"spin–orbit": 0.01}}, "the_extra_electron's_orbital_in_the_relaxed_anion_in_ωB97M-V": {"percent_on": {"C 2p": 62, "O 2p": 23, "beyond the free atoms' filled and partly filled shells": 13}, "rms_radius_Å": 2.4, "without_that_electron_it_is_a": "singlet"}, "notes": ["At the neutral's structure, Pt(CO)3(PMe3)⁻ isn't bound in these calculations, so no vertical affinity is given.", "Pt(CO)3(PMe3)⁻ has 1 stretched or broken Pt–P bond (4.70 Å). Without the long bond, its pieces are C3O3Pt (Hirshfeld charge -0.88) and C3H9P (Hirshfeld charge -0.12).", "A spectrum is unlikely to show the adiabatic value, since that form is so unlike the neutral, and a barrier may lie between them.", "In the search's def2-SVP, the lowest form with the neutral's bonds is a doublet 0.2 eV higher, which may not be a minimum.", "With its dipole of 4.6 D in ωB97M-V, the neutral may hold an electron very weakly at its own structure, farther out than these bases reach."]}, "breaking": {"a_threshold_is": "The least energy that an electron has to bring, for two parts at rest in their lowest forms. An ion can appear later than that, since no barrier or rate of breaking is calculated, and attachment happens only at the molecule's resonances, which aren't calculated either. A negative threshold means that the step gives out energy. To break a bond into neutrals or an ion pair, an electron usually has to excite the molecule first, which can take several eV more than the energy given. Only the breaks that are listed were calculated, and another, such as one within a ligand or the loss of H2 or HX, may need less.", "breaks": [{"parts": [{"species": "Pt(CO)2(PMe3)", "name": "dicarbonyl(trimethylphosphine)platinum", "spins": {"Pt(CO)2(PMe3)": "singlet", "Pt(CO)2(PMe3)⁺": "doublet", "Pt(CO)2(PMe3)⁻": "doublet"}, "in_ωB97M-V_eV": {"adiabatic ionisation energy": 6.92, "adiabatic electron affinity": 0.44}}, {"species": "CO", "name": "carbon monoxide", "spins": {"CO": "singlet", "CO⁺": "doublet"}, "in_ωB97M-V_eV": {"adiabatic ionisation energy": 14.21}, "notes": ["No form of CO⁻ was found that holds its electron and lies less than 1 eV above CO, in ωB97X-D3(BJ) and without zero-point energy."]}], "thresholds": [{"bond dissociation energy at 0 K": "Pt(CO)3(PMe3) → Pt(CO)2(PMe3) + CO", "eV": {"ωB97M-V": 0.72, "PBE0-D3(BJ)": 0.91, "r²SCAN-D4": 1.01, "B2GP-PLYP-D3(BJ)": 0.88}, "agreement": "They agree on its sign, and span 0.29 eV (40% of ωB97M-V's).", "of_which_eV": {"zero-point": -0.08, "spin–orbit": 0.08}}, {"dissociative ionisation": "e⁻ + Pt(CO)3(PMe3) → Pt(CO)2(PMe3)⁺ + CO + 2 e⁻", "eV": {"ωB97M-V": 7.64, "PBE0-D3(BJ)": 7.82, "r²SCAN-D4": 7.97, "B2GP-PLYP-D3(BJ)": 7.94}, "agreement": "They agree on its sign, and span 0.33 eV (4% of ωB97M-V's).", "of_which_eV": {"zero-point": -0.05, "spin–orbit": 0.09}, "dissociation_energy_of_Pt(CO)3(PMe3)⁺_into_these_in_ωB97M-V_eV": 0.54}, {"dissociative ionisation": "e⁻ + Pt(CO)3(PMe3) → Pt(CO)2(PMe3) + CO⁺ + 2 e⁻", "eV": {"ωB97M-V": 14.93, "PBE0-D3(BJ)": 14.88, "r²SCAN-D4": 14.84, "B2GP-PLYP-D3(BJ)": 14.91}, "agreement": "They agree on its sign, and span 0.09 eV (1% of ωB97M-V's).", "of_which_eV": {"zero-point": -0.07, "spin–orbit": 0.08}, "dissociation_energy_of_Pt(CO)3(PMe3)⁺_into_these_in_ωB97M-V_eV": 7.84}, {"dissociative attachment": "e⁻ + Pt(CO)3(PMe3) → Pt(CO)2(PMe3)⁻ + CO", "eV": {"ωB97M-V": 0.27, "PBE0-D3(BJ)": 0.27, "r²SCAN-D4": 0.21, "B2GP-PLYP-D3(BJ)": 0.29}, "agreement": "They agree on its sign, and span 0.08 eV (30% of ωB97M-V's).", "of_which_eV": {"zero-point": -0.11, "spin–orbit": 0.07}, "dissociation_energy_of_Pt(CO)3(PMe3)⁻_into_these_in_ωB97M-V_eV": 0.55}, {"ion pair": "e⁻ + Pt(CO)3(PMe3) → Pt(CO)2(PMe3)⁻ + CO⁺ + e⁻", "eV": {"ωB97M-V": 14.49, "PBE0-D3(BJ)": 14.25, "r²SCAN-D4": 14.05, "B2GP-PLYP-D3(BJ)": 14.32}, "agreement": "They agree on its sign, and span 0.44 eV (3% of ωB97M-V's).", "of_which_eV": {"zero-point": -0.1, "spin–orbit": 0.07}}]}, {"parts": [{"species": "Pt(CO)3", "name": "tricarbonylplatinum", "spins": {"Pt(CO)3": "singlet", "Pt(CO)3⁺": "doublet", "Pt(CO)3⁻": "doublet"}, "in_ωB97M-V_eV": {"adiabatic ionisation energy": 8.4, "adiabatic electron affinity": 1.12}}, {"species": "PMe3", "name": "trimethylphosphine", "spins": {"PMe3": "singlet", "PMe3⁺": "doublet"}, "in_ωB97M-V_eV": {"adiabatic ionisation energy": 7.79}, "notes": ["No form of PMe3⁻ was found that holds its electron and lies less than 1 eV above PMe3, in ωB97X-D3(BJ) and without zero-point energy."]}], "thresholds": [{"bond dissociation energy at 0 K": "Pt(CO)3(PMe3) → Pt(CO)3 + PMe3", "eV": {"ωB97M-V": 1.2, "PBE0-D3(BJ)": 1.34, "r²SCAN-D4": 1.36, "B2GP-PLYP-D3(BJ)": 1.45}, "agreement": "They agree on its sign, and span 0.25 eV (21% of ωB97M-V's).", "of_which_eV": {"zero-point": -0.06, "spin–orbit": 0.07}}, {"dissociative ionisation": "e⁻ + Pt(CO)3(PMe3) → Pt(CO)3⁺ + PMe3 + 2 e⁻", "eV": {"ωB97M-V": 9.6, "PBE0-D3(BJ)": 9.91, "r²SCAN-D4": 10.08, "B2GP-PLYP-D3(BJ)": 10.11}, "agreement": "They agree on its sign, and span 0.51 eV (5% of ωB97M-V's).", "of_which_eV": {"zero-point": -0.05, "spin–orbit": 0.07}, "dissociation_energy_of_Pt(CO)3(PMe3)⁺_into_these_in_ωB97M-V_eV": 2.5}, {"dissociative ionisation": "e⁻ + Pt(CO)3(PMe3) → Pt(CO)3 + PMe3⁺ + 2 e⁻", "eV": {"ωB97M-V": 8.99, "PBE0-D3(BJ)": 8.92, "r²SCAN-D4": 8.88, "B2GP-PLYP-D3(BJ)": 9.13}, "agreement": "They agree on its sign, and span 0.25 eV (3% of ωB97M-V's).", "of_which_eV": {"zero-point": -0.07, "spin–orbit": 0.07}, "dissociation_energy_of_Pt(CO)3(PMe3)⁺_into_these_in_ωB97M-V_eV": 1.9}, {"dissociative attachment": "e⁻ + Pt(CO)3(PMe3) → Pt(CO)3⁻ + PMe3", "eV": {"ωB97M-V": 0.08, "PBE0-D3(BJ)": -0.09, "r²SCAN-D4": -0.26, "B2GP-PLYP-D3(BJ)": 0.12}, "agreement": "They disagree on its sign, and span 0.38 eV (475% of ωB97M-V's).", "of_which_eV": {"zero-point": -0.07, "spin–orbit": 0.04}, "dissociation_energy_of_Pt(CO)3(PMe3)⁻_into_these_in_ωB97M-V_eV": 0.35}, {"ion pair": "e⁻ + Pt(CO)3(PMe3) → Pt(CO)3⁻ + PMe3⁺ + e⁻", "eV": {"ωB97M-V": 7.87, "PBE0-D3(BJ)": 7.49, "r²SCAN-D4": 7.25, "B2GP-PLYP-D3(BJ)": 7.8}, "agreement": "They agree on its sign, and span 0.62 eV (8% of ωB97M-V's).", "of_which_eV": {"zero-point": -0.08, "spin–orbit": 0.04}}]}], "notes": ["In ωB97M-V the lowest dissociative ionisation here is e⁻ + Pt(CO)3(PMe3) → Pt(CO)2(PMe3)⁺ + CO + 2 e⁻, at 7.64 eV. It's the lowest in the other methods too.", "In ωB97M-V the lowest dissociative attachment here is e⁻ + Pt(CO)3(PMe3) → Pt(CO)3⁻ + PMe3, at 0.08 eV. It's the lowest in the other methods too."]}, "structures": [{"species": "Pt(CO)3(PMe3)", "spin": "singlet", "in_ωB97X-D3(BJ)": {"parts": [{"part": "Pt", "count": 1, "Hirshfeld_charge_e": 0.08}, {"part": "CO", "count": 3, "distances_Å": {"Pt–C": 1.954}, "Hirshfeld_charge_e": -0.09}, {"part": "PMe3", "count": 1, "distances_Å": {"Pt–P": 2.328}, "Hirshfeld_charge_e": 0.19}], "angles_degrees": {"C–Pt–C": [113], "C–Pt–P": [106]}, "zero_point_energy_eV": 3.781, "atoms_Å": "Pt 0.000 0.000 0.000; C -1.305 1.392 0.424; O -2.073 2.183 0.721; C 1.800 0.703 -0.292; O 2.868 1.090 -0.419; C -0.597 -1.199 -1.423; O -0.949 -1.939 -2.220; C 1.798 -1.452 2.663; P 0.146 -1.321 1.912; C -0.882 -0.793 3.317; C -0.332 -3.065 1.709; H 2.152 -0.446 2.932; H 1.786 -2.089 3.561; H 2.496 -1.874 1.924; H -1.937 -0.780 3.006; H -0.764 -1.464 4.183; H -0.599 0.230 3.605; H -1.373 -3.114 1.358; H 0.308 -3.527 0.945; H -0.238 -3.624 2.653"}}, {"species": "Pt(CO)3(PMe3)⁺", "spin": "doublet", "⟨S²⟩_in_ωB97M-V": 0.76, "starts_relaxed": {"by the learned potential": 24, "by DFT": 3}, "in_ωB97X-D3(BJ)": {"parts": [{"part": "Pt", "count": 1, "Hirshfeld_charge_e": 0.22, "Hirshfeld_spin": 0.38}, {"part": "CO", "count": 2, "distances_Å": {"Pt–C": 1.973}, "Hirshfeld_charge_e": 0.08, "Hirshfeld_spin": 0.17}, {"part": "CO", "count": 1, "distances_Å": {"Pt–C": 2.026}, "Hirshfeld_charge_e": 0.12, "Hirshfeld_spin": 0.13}, {"part": "PMe3", "count": 1, "distances_Å": {"Pt–P": 2.338}, "Hirshfeld_charge_e": 0.5, "Hirshfeld_spin": 0.14}], "angles_degrees": {"C–Pt–C": [96, 153], "C–Pt–P": [90, 92, 151]}, "zero_point_energy_eV": 3.799, "atoms_Å": "Pt 0.000 0.000 0.000; C 0.543 1.337 1.345; O 0.957 1.988 2.174; C 1.357 0.561 -1.396; O 2.064 0.938 -2.189; C -1.281 -0.796 -1.270; O -1.938 -1.415 -1.955; C 0.213 -1.377 3.188; P -0.740 -1.473 1.658; C -2.458 -1.191 2.126; C -0.641 -3.196 1.126; H 0.110 -0.380 3.640; H -0.159 -2.128 3.901; H 1.275 -1.569 2.980; H -3.110 -1.314 1.249; H -2.762 -1.905 2.906; H -2.575 -0.166 2.506; H -1.264 -3.355 0.234; H 0.400 -3.448 0.881; H -0.996 -3.856 1.932"}}, {"species": "Pt(CO)3(PMe3)⁻", "spin": "doublet", "⟨S²⟩_in_ωB97M-V": 0.76, "starts_relaxed": {"by the learned potential": 24, "by DFT": 4}, "in_ωB97X-D3(BJ)": {"parts": [{"part": "Pt", "count": 1, "Hirshfeld_charge_e": 0.0, "Hirshfeld_spin": 0.16}, {"part": "CO", "count": 3, "distances_Å": {"Pt–C": 1.907}, "Hirshfeld_charge_e": -0.29, "Hirshfeld_spin": 0.26}, {"part": "PMe3", "count": 1, "distances_Å": {"Pt–P": 4.695}, "Hirshfeld_charge_e": -0.12, "Hirshfeld_spin": 0.07}], "angles_degrees": {"C–Pt–C": [120], "C–Pt–P": [86, 87, 95]}, "zero_point_energy_eV": 3.725, "atoms_Å": "Pt 0.000 0.000 0.000; C 0.465 1.794 0.450; O 0.726 2.888 0.746; C 0.863 -1.455 0.879; O 1.361 -2.342 1.444; C -1.362 -0.331 -1.293; O -2.221 -0.532 -2.051; C -3.507 1.005 1.973; P -3.397 -0.338 3.224; C -1.673 -0.069 3.803; C -3.121 -1.772 2.107; H -3.532 1.981 2.481; H -2.648 0.976 1.282; H -4.440 0.897 1.397; H -1.368 -0.903 4.455; H -0.974 0.001 2.953; H -1.622 0.860 4.392; H -2.883 -2.665 2.705; H -4.041 -1.978 1.538; H -2.296 -1.575 1.403"}}], "notes_on_the_results": {"doubts": ["ωB97M-V lies 0.31 eV outside the other functionals' range for e⁻ + Pt(CO)3(PMe3) → Pt(CO)3⁺ + PMe3 + 2 e⁻, so the main value is unsure. In smaller compounds of transition metals where it did so, CCSD(T) usually lay towards the others."]}, "run_times": ["ωB97X-D3(BJ) relaxations of a neutral species, with its vibrations, and its single points in four functionals and with spin–orbit coupling, and its ions at that structure, its Hartree–Fock orbitals and its dipole in small fields, in PySCF, 2 runs (18 to 20 atoms): 1,042 to 1,104 s each on 16 vCPUs (AMD EPYC).", "search over the ions' shapes, conformers and spins, with the learned potential OrbMol-v2, 4 runs (7 to 20 atoms): 20 to 115 s each on 4 vCPUs (AMD EPYC).", "ωB97X-D3(BJ) relaxations of a cation, with its vibrations, and its single points in four functionals and with spin–orbit coupling, in PySCF, 2 runs (18 to 20 atoms): 927 to 1,489 s each on 16 vCPUs (AMD EPYC).", "ωB97X-D3(BJ) relaxations of an anion, with its vibrations, and its single points in four functionals and with spin–orbit coupling, in PySCF, 2 runs (18 to 20 atoms): 1,412 to 2,768 s each on 16 vCPUs (AMD EPYC).", "ωB97X-D3(BJ) relaxations of an anion, with a single point in ωB97M-V, in PySCF (20 atoms): 375 s on 8 vCPUs (AMD EPYC).", "ωB97X-D3(BJ) relaxations of a neutral species, with its vibrations, and its single points in four functionals and with spin–orbit coupling, and its ions at that structure, its Hartree–Fock orbitals and its dipole in small fields, in PySCF, 2 runs (2 to 13 atoms): 21 to 248 s each on 4 vCPUs (AMD EPYC).", "ωB97X-D3(BJ) relaxations of a cation, with its vibrations, and its single points in four functionals and with spin–orbit coupling, in PySCF, 2 runs (2 to 13 atoms): 26 to 298 s each on 4 vCPUs (AMD EPYC).", "ωB97X-D3(BJ) relaxations of an anion, in PySCF, 2 runs (2 to 13 atoms): 14 to 48 s each on 4 vCPUs (AMD EPYC).", "ωB97X-D3(BJ) relaxations of a neutral species, with its vibrations, and its single points in four functionals and with spin–orbit coupling, and its ions at that structure, its Hartree–Fock orbitals and its dipole in small fields, in PySCF (7 atoms): 498 s on 8 vCPUs (AMD EPYC).", "ωB97X-D3(BJ) relaxations of a cation, with its vibrations, and its single points in four functionals and with spin–orbit coupling, in PySCF (7 atoms): 608 s on 8 vCPUs (AMD EPYC).", "ωB97X-D3(BJ) relaxations of an anion, with its vibrations, and its single points in four functionals and with spin–orbit coupling, in PySCF (7 atoms): 923 s on 8 vCPUs (AMD EPYC)."]}